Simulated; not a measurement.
{"formula": "SrLa2In2", "space_group": "P4/mbm", "property": "magnetic moments under pressure", "method": {"name": "r²SCAN, from cells of slightly less and more volume with the shape and atoms relaxed, at 0 K", "program": "dft", "known_error": "In our tests of r²SCAN on three strongly magnetic metals, the net moment's fall with pressure was within 12% of the measured one in two of them, but three times too small in YFe₂, and in 29 crystals whose d ln m/d ln V was 1 or more, another meta-GGA found no magnetic order in half, and typically differed by a factor of two in the rest."}, "notes": ["The remaining notes are on the crystal's structure and ground state.", "r²SCAN can give a metal moments that are too large, or that the real one lacks, and can choose the wrong order."], "values": {"log_moment_slope_with_log_volume": -0.15, "hydrostatic_bulk_modulus_GPa": 39.9}, "structure": {"cell": {"a": 8.901, "c": 4.458}, "sites": [["Sr", "2a", 0, 0, 0], ["La", "4h", 0.1726, 0.6726, 0.5], ["In", "4g", 0.3792, 0.8792, 0]], "relaxed_in": "r²SCAN", "starting_structure": "a calculated one from the Alexandria database"}, "ground_state": {"method": "r²SCAN", "program": "dft", "energy_above_hull_meV_per_atom": 58, "magnetic_order": "ferromagnetic", "kind_of_order_is_decided_in_this_method": false}, "notes_on_the_results": {"notes": ["With 2% less and more volume (steps of 0.02 in ln V), and the shape and atoms relaxed, in the same magnetic order, the pressure changes by +0.83 and −0.77 GPa, which is a bulk modulus of 39.9 GPa. Each 1% of volume changes a by 0.25% and c by 0.50%.", "The integral of the spin density's size, which is 0.23 μB per atom, changes by +0.18% when squeezed and by −0.44% when stretched, so d ln m/d ln V is −0.15. The net moment changes by +0.003 and −0.006 μB per formula unit."]}, "run_times": {"this_property": ["r²SCAN relaxation in a fixed cell, 7 runs (10 atoms, 252 k-points, spin-polarised): from 15 s (1 step) to 38 s (2 steps) on 16 vCPUs, summing to 2.5 min."]}}